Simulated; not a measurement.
{"reaction": "Zr(NH2)3(NMe2) → Zr(NH2)3 + NMe2", "what": "Loss of NMe2 from triamido(dimethylamido)zirconium as a radical, in the gas", "ligands": {"NH2": "amido", "NMe2": "dimethylamido"}, "about": "Each species is calculated as one uncharged molecule in vacuum, in its lowest form found, whatever its form in a real solid, liquid or vapour. Molecules are chosen to fill series, and some have never been made.", "series": ["Loss of NMe2 from M(NH2)3(NMe2) as a radical, in the gas", "Loss of X from Zr(NH2)3X as a radical, in the gas", "Loss of NMe2 from Zr(NMe2)Z3 as a radical, in the gas", "Loss of NMe2 from Zr(NMe2)ₙ(NH2)₄₋ₙ as a radical, in the gas"], "method": {"program": "The DFT code, in Gaussian basis sets, with all electrons and scalar relativity (X2C).", "structures": "Shapes, conformers and spins were searched with the learned potential OrbMol-v2. The lowest few of each spin were then relaxed in PBE0-D3(BJ), which also gave the harmonic vibrations. That used x2c-TZVPPall on C and H, and the energies' basis on other atoms.", "energies": "Single points on those structures, each with a search for lower electronic states, in x2c-TZVPPall (quadruple zeta from K on) with added diffuse functions, and with no counterpoise correction. Open shells are unrestricted, and so is a singlet where that lowers it. Each species has the spin that is lowest in ωB97M-V, which is the main method. ωB97M(2) is a double hybrid. Its second-order term can fail badly for a partly filled d shell, above all in the first row.", "CCSD(T)": "On restricted Hartree–Fock orbitals, in x2c-TZVPPall, plus MP2's change on going to x2c-QZVPPall with added diffuse functions. Hf to Hg instead have cc-pwCVTZ-PP and cc-pwCVQZ-PP, with core potentials. The valence is correlated, with any shells just under it, and the rest is frozen. It isn't extrapolated to a complete basis.", "thermal_terms": "An ideal gas at 1 bar, of rigid rotors with PBE0-D3(BJ)'s unscaled harmonic vibrations. The entropy of modes under about 100 cm⁻¹ is damped by Grimme's formula. Only one conformer counts, so entropies and free energies of floppy molecules are rough. All the methods share these terms, and the spin–orbit shift.", "charges_and_bond_orders": "Intrinsic charges and spin populations come from the DFT code's own form of intrinsic atomic orbitals, and bond orders are Wiberg–Mayer indices in similar orbitals.", "spin_orbit_coupling": "Its shift is that of self-consistent two-component PBE0, in a triple-zeta basis with spin–orbit core potentials on heavy atoms. A light degenerate radical has its first-order lowering instead, and a free F, Cl or Br atom has its hydride's shift plus that lowering (an atom's from the DFT code's built-in PBE atom)."}, "check_against_measurements": "This reaction counts as unchecked, as the check had too few cases like it. On 30 measured transition metals' bond enthalpies (nearly all to F, Cl or methyl, and none of them to Zr or Hf), ωB97M-V is off by a mean of 18 kJ/mol (4.8%), and passes the marks that were set beforehand.", "check_of_the_search": "Of 139 random reactions that were searched again, with 2.5 times the effort and other random starts, 0 of 263 species and 2 of 32 saddles came out over 4 kJ/mol lower. The largest fall in a barrier was 41 kJ/mol (13%). The reaction enthalpies moved by a mean of 0.1 kJ/mol (0.04%). That leaves out 1 whose repeat hadn't ended.", "products_less_reactants": {"enthalpy_at_298_K_kJ_per_mol": {"ωB97M-V": 361.7, "PBE0-D3(BJ)": 346.1, "r²SCAN-D4": 336.6, "ωB97M(2)": 366.6, "CCSD(T)": 368.1}, "agreement": "The 5 values agree on its sign. They span 32 kJ/mol, or 9% of ωB97M-V's.", "its_parts_kJ_per_mol": {"ωB97M-V electronic energy": 372.3, "spin–orbit shift": 0.0, "PBE0-D3(BJ) zero-point energy": -12.0, "heating to 298 K": 1.5}, "PBE0-D3(BJ)_entropy_at_298_K_J_per_mol_K": 170, "ωB97M-V_Gibbs_energy_at_1_bar_kJ_per_mol": {"298 K": 311, "500 K": 275, "700 K": 240}, "D3(BJ)_dispersion's_part_of_PBE0's_value_kJ_per_mol": 14.3}, "the_broken_bond_in_PBE0-D3(BJ)": {"ligand": "NMe2", "distances_Å": {"Zr–N": 2.029}, "bond_order": 1.0, "relaxed_force_constant_N_per_m": 286, "ligand's_intrinsic_charge_e": -0.31, "ligand's_Bader_charge_e": -0.57, "electronic_energy_to_part_the_unrelaxed_fragments_kJ_per_mol": 390, "their_relaxation_afterwards_kJ_per_mol": {"the rest": -32, "the ligand": -2}}, "ceilings_on_the_rate": {"method": "A rough ceiling, as no path was searched: the equilibrium constant, times the rate at which the two products would rejoin if every collision of hard spheres 5 Å across did so, and at most kT/h. A barrier to rejoining, a change of spin or the need to line up makes the real rate lower, perhaps by powers of ten. It's the forward rate alone, in the high-pressure limit, so a small molecule at a reactor's pressure can be far slower, and a surface far faster. The rates aren't checked against measurements, and an error of 10 kJ/mol changes one 8-fold at 300 °C. The methods share their entropies, whose error can be tenfold too, and isn't in the spread.", "200 °C": {"log10_of_the_rate_per_s": {"ωB97M-V": -21.1, "PBE0-D3(BJ)": -19.3, "r²SCAN-D4": -18.3, "ωB97M(2)": -21.6, "CCSD(T)": -21.8}, "spread_across_methods_in_powers_of_ten": 3.5, "in_ωB97M-V": {"set_by": "the products' parting", "ΔH_kJ_per_mol": 360, "log10_of_the_prefactor_of_exp(−ΔH/RT)_per_s": 18.7}}, "300 °C": {"log10_of_the_rate_per_s": {"ωB97M-V": -14.1, "PBE0-D3(BJ)": -12.7, "r²SCAN-D4": -11.8, "ωB97M(2)": -14.6, "CCSD(T)": -14.7}, "spread_across_methods_in_powers_of_ten": 2.9, "in_ωB97M-V": {"set_by": "the products' parting", "ΔH_kJ_per_mol": 359, "log10_of_the_prefactor_of_exp(−ΔH/RT)_per_s": 18.6}}, "400 °C": {"log10_of_the_rate_per_s": {"ωB97M-V": -9.2, "PBE0-D3(BJ)": -8.0, "r²SCAN-D4": -7.3, "ωB97M(2)": -9.6, "CCSD(T)": -9.7}, "spread_across_methods_in_powers_of_ten": 2.4, "in_ωB97M-V": {"set_by": "the products' parting", "ΔH_kJ_per_mol": 358, "log10_of_the_prefactor_of_exp(−ΔH/RT)_per_s": 18.5}}}, "species": [{"species": "Zr(NH2)3(NMe2)", "name": "triamido(dimethylamido)zirconium", "formula": "C2H12N4Zr", "spin": "singlet", "starts_relaxed": {"by the learned potential": 32, "by DFT, until clearly higher": 3}, "in_PBE0-D3(BJ)": {"bonds_to_the_centre": [{"ligand": "NH2", "count": 3, "distances_Å": {"Zr–N": 2.056}, "bond_order": 0.99, "relaxed_force_constant_N_per_m": 276, "ligand's_intrinsic_charge_e": -0.39}, {"ligand": "NMe2", "count": 1, "distances_Å": {"Zr–N": 2.029}, "bond_order": 1.0, "relaxed_force_constant_N_per_m": 286, "ligand's_intrinsic_charge_e": -0.31}], "angles_degrees": {"N–Zr–N": [107, 108, 109, 110, 113]}, "centre's_charge_e": {"intrinsic": 1.47, "Bader": 2.46}, "dipole_moment_D": 0.34, "highest_filled_level_eV": -6.16, "orbital_gap_eV": 5.76, "zero_point_energy_kJ_per_mol": 404.8, "entropy_at_298_K_J_per_mol_K": 468, "strongest_harmonic_infrared_bands_[cm⁻¹,km/mol]": [[439, 158], [611, 336], [617, 173], [985, 121], [2972, 147]], "atoms_Å": "Zr 0.000 0.000 0.000; N 0.869 -1.082 -1.517; H 0.393 -1.632 -2.218; H 1.850 -1.055 -1.757; N -0.321 -1.269 1.577; H -1.028 -1.142 2.289; H 0.094 -2.181 1.700; N -1.783 0.868 -0.544; H -1.971 1.853 -0.664; H -2.636 0.364 -0.748; C 2.046 1.741 1.738; N 1.314 1.451 0.535; C 1.565 2.398 -0.524; H 1.826 0.995 2.503; H 1.787 2.730 2.143; H 3.132 1.737 1.563; H 2.625 2.422 -0.813; H 0.996 2.138 -1.427; H 1.273 3.420 -0.243"}}, {"species": "Zr(NH2)3", "name": "triamidozirconium", "formula": "H6N3Zr", "spin": "doublet", "⟨S²⟩_in_ωB97M-V": 0.752, "starts_relaxed": {"by the learned potential": 32, "by DFT, until clearly higher": 1}, "in_PBE0-D3(BJ)": {"bonds_to_the_centre": [{"ligand": "NH2", "count": 3, "distances_Å": {"Zr–N": 2.034}, "bond_order": 1.09, "relaxed_force_constant_N_per_m": 298, "ligand's_intrinsic_charge_e": -0.36}], "angles_degrees": {"N–Zr–N": [120]}, "centre's_charge_e": {"intrinsic": 1.08, "Bader": 1.91}, "centre's_intrinsic_spin_population": 1.06, "dipole_moment_D": 0.0, "highest_filled_level_eV": -4.02, "orbital_gap_eV": 3.03, "zero_point_energy_kJ_per_mol": 190.0, "entropy_at_298_K_J_per_mol_K": 359, "strongest_harmonic_infrared_bands_[cm⁻¹,km/mol]": [[444, 251], [640, 388], [1540, 113], [3553, 92], [3643, 57]], "atoms_Å": "Zr 0.000 0.000 0.000; N -0.877 -1.306 1.290; H -1.634 -1.097 1.928; H -0.639 -2.282 1.407; N 1.514 -0.624 -1.207; H 2.015 -0.059 -1.880; H 1.903 -1.558 -1.243; N -0.637 1.930 -0.083; H -0.268 2.655 -0.684; H -1.378 2.341 0.471"}}, {"species": "NMe2", "name": "dimethylaminyl radical", "formula": "C2H6N", "smiles": "C[N]C", "spin": "doublet", "⟨S²⟩_in_ωB97M-V": 0.754}], "run_times": ["search over shapes, conformers and spins, with the learned potential OrbMol-v2, 3 runs (9 to 19 atoms): 11 to 160 s each on 4 vCPUs (AMD EPYC).", "PBE0-D3(BJ) relaxations and vibrations, in the DFT code (19 atoms): 370 s on 8 vCPUs (AMD EPYC).", "single points in four functionals, with PBE0's charges and bond orders, in the DFT code (19 atoms): 124 s on 8 vCPUs (AMD EPYC).", "PBE0-D3(BJ) relaxations and vibrations, in the DFT code, 2 runs (9 to 10 atoms): 16 to 264 s each on 4 vCPUs (AMD EPYC).", "single points in four functionals, with PBE0's charges and bond orders, in the DFT code, 2 runs (9 to 10 atoms): 31 to 115 s each on 4 vCPUs (AMD EPYC).", "PBE0 single points without and with spin–orbit coupling, in the DFT code (19 atoms): 32 s on 8 vCPUs (Intel Xeon).", "CCSD(T) in a triple-zeta basis, and MP2 in a quadruple-zeta one, in the DFT code, 2 runs (10 to 19 atoms): 162 to 456 s each on 16 vCPUs (AMD EPYC).", "PBE0 single points without and with spin–orbit coupling, in the DFT code, 2 runs (9 to 10 atoms): 23 to 57 s each on 4 vCPUs (AMD EPYC).", "CCSD(T) in a triple-zeta basis, and MP2 in a quadruple-zeta one, in the DFT code (9 atoms): 28 s on 8 vCPUs (AMD EPYC).", "PBE0-D3(BJ) single points of the two unrelaxed fragments, in the DFT code (10 atoms): 14 s on 4 vCPUs (AMD EPYC)."]}